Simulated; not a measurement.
{"formula": "YNi4Pt", "space_group": "Cmmm", "property": "electric field gradients and quadrupole couplings", "method": {"name": "r²SCAN", "program": "our DFT code", "known_error": "These runs use our DFT code's usual PAW data, as the ground state did."}, "notes": ["The gradients are for atoms at rest. Vzz is the tensor's principal value of largest size. A coupling is the size of eQVzz/h, for the isotope's tabulated quadrupole moment Q (Stone, IAEA, INDC(NDS)-0833, 2021). A site's number counts its element's sites in the structure's order.", "Spin–orbit coupling is left out, which can move the gradients at and beside Pt. In our tests it moved some heavy elements' by next to nothing, and Bi's in Bi₂Se₃ by over half.", "We haven't compared a gradient at Pt with measurement, so the known error doesn't cover it.", "The gradients are those of the magnetic state, whose order, uneven filling of the orbitals or slight distortion can give a site a gradient or an asymmetry that the structure's symmetry forbids. Where it makes a site's atoms differ, the largest is given. An NQR line leaves out the hyperfine field of that order, which would split it.", "The remaining notes are on the crystal's structure and ground state.", "r²SCAN can give a metal moments that are too large, or that the real one lacks, and can choose the wrong order."], "caution": "Some of these results are doubtful; see the notes after them.", "values": {"sites": {"Y": {"Vzz_1e21_V_per_m2": 5.98, "asymmetry": 0.17}, "Ni1": {"Vzz_1e21_V_per_m2": 1.46, "asymmetry": 0.96, "isotope": "61Ni", "quadrupole_coupling_size_MHz": 5.73, "highest_NQR_line_MHz": 3.28}, "Ni2": {"Vzz_1e21_V_per_m2": 1.34, "asymmetry": 0.7, "isotope": "61Ni", "quadrupole_coupling_size_MHz": 5.24, "highest_NQR_line_MHz": 2.82}, "Pt": {"Vzz_1e21_V_per_m2": -26.6, "asymmetry": 0.68, "Vzz_axis": "along b"}}}, "structure": {"cell": {"a": 4.778, "b": 8.945, "c": 3.974}, "sites": [["Y", "2a", 0, 0, 0], ["Ni", "4f", 0.25, 0.25, 0.5], ["Ni", "4i", 0, 0.3172, 0], ["Pt", "2c", 0.5, 0, 0.5]], "relaxed_in": "r²SCAN", "starting_structure": "a guess, made by putting other elements into another crystal's structure, and relaxing or resizing it with learned potentials"}, "ground_state": {"method": "r²SCAN", "program": "our DFT code", "energy_above_hull_meV_per_atom": 0, "magnetic_order": "ferromagnetic"}, "notes_on_the_results": {"notes": ["By Löwdin's projections in our DFT code, Pt's d orbitals hold 9.05 electrons, and dxy + dx²−y² − (dxz + dyz)/2 − dz² is +0.10, with z along the axis of Vzz. These counts move charge from anions to cations, so they compare only between sites with like neighbours, and to about 0.03 electron. A positive imbalance makes Vzz more positive, but uneven p orbitals, which aren't counted, often outweigh it.", "The gradient at Pt is what is left of large parts that cancel.", "The gradient at Ni1 and Ni2 is less sure than the known error says. In our repeats of gradients over 0.3 × 10²¹ V/m² that passed our other checks, our DFT code's and VASP's sizes differed by over a quarter at 17 of 48 sites of Ni, against 4% of the sites of most other elements.", "At Y, Ni1 and Ni2, a coarser mesh of k-points may change the gradient by up to a quarter, or by 0.04 × 10²¹ V/m² where it is small.", "Where the asymmetry is near 1, Vzz's sign and axis say little."]}, "run_times": {"this_property": ["Our DFT code, r²SCAN single point with electric field gradients (6 atoms, 4,752 k-points, spin-polarised): 92 s on 16 vCPUs (Intel Xeon).", "Our DFT code, r²SCAN single point with electric field gradients on a coarser k-mesh as a check (6 atoms, 2,200 k-points, spin-polarised): 3.3 min on 4 vCPUs (Intel Xeon).", "Our DFT code, r²SCAN single point (6 atoms, 1,008 k-points, spin-polarised): 2.4 min on 4 vCPUs (AMD EPYC).", "Together these used 47 vCPU-minutes."]}}